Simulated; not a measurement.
{"series": "A free film of a compound in the phase polar orthorhombic (Pca2₁) with (100) faces, 6 layers of cations thick, in a 1×2 cell, at its crystal's own lattice, bare, doped with 1 × (1 La for the host's cation and 1 interstitial H) in the cell", "what_changes": "the compound", "about": "These values are gathered from the members' own records, and the series may have further members that aren't given here. A pair of members is compared in the methods that have both. The methods disagree on it if two put it in opposite orders, each by more than any stated margin, and it's otherwise too close to tell if one is within that margin. Signs are counted likewise. A percentage is null where the mean size is within the margin. Agreement between methods doesn't show that they're right.", "quantities": [{"quantity": "the segregation energy from the middle to the top layer, in eV for each atom of the first-named dopant", "methods_and_checks": ["Single points, in VASP unless another code is named, on r²SCAN+rVV10 structures that the learned potential PET-MAD searched, at 0 K with static nuclei. One-shot HSE06 is HSE06's energy and levels on r²SCAN+rVV10's orbitals, without self-consistency. Each member is in the lowest form that was found to keep its phase and its dopants' depth, and their sites in those needn't be alike. r²SCAN+rVV10's segregation energies, against 4 estimated from annealed surfaces (Y in ZrO2 and Al2O3, Ca in MgO and Mg in Al2O3): 143% off on average (our mark is 50%), and 3 are too large in size; 4 of 4 have the right sign. This missed our marks. Their trends across dopants, and the solution energies, are unchecked. A search with twice the effort, from another seed, found a lower form, by over 0.05 eV a cell, in 3 of 35 of the dopants' depths that keep their phase. The largest gain was 1.05 eV a cell, or 70% of their mean solution energy."], "members": [{"member": "HfO2", "note": "Its record lists doubts. With the dopants in the second layer, the H has ended at the top face, so the values there include its own segregation.", "r²SCAN+rVV10": -2.915, "r²SCAN": -2.811, "PBEsol": -2.568, "LDA": -2.673, "one-shot HSE06": -2.697}, {"member": "ZrO2", "note": "Its record lists doubts.", "r²SCAN+rVV10": -2.454, "r²SCAN": -2.372, "PBEsol": -2.198, "LDA": -2.347, "one-shot HSE06": -2.352}, {"member": "Hf0.5Zr0.5O2", "note": "Its record lists doubts. With the dopants in the second layer, the H has ended at the top face, so the values there include its own segregation.", "r²SCAN+rVV10": -2.557, "r²SCAN": -2.455, "PBEsol": -2.286, "LDA": -2.408, "one-shot HSE06": -2.404}], "agreement": {"margin": 0.03, "all methods": {"on_each_member's_sign": {"agree": 3, "disagree": 0}, "on_each_pair's_order": {"agree": 3, "disagree": 0}}, "r²SCAN against r²SCAN+rVV10": {"on_each_member's_sign": {"agree": 3, "disagree": 0}, "on_each_pair's_order": {"agree": 3, "disagree": 0}, "mean_difference": 0.096, "mean_absolute_difference_as_percent_of_the_mean_size": 3.6, "mean_absolute_difference_in_changes_between_members_as_percent_of_their_mean_size": 4.8}, "PBEsol against r²SCAN+rVV10": {"on_each_member's_sign": {"agree": 3, "disagree": 0}, "on_each_pair's_order": {"agree": 3, "disagree": 0}, "mean_difference": 0.291, "mean_absolute_difference_as_percent_of_the_mean_size": 11.0, "mean_absolute_difference_in_changes_between_members_as_percent_of_their_mean_size": 19.7}, "LDA against r²SCAN+rVV10": {"on_each_member's_sign": {"agree": 3, "disagree": 0}, "on_each_pair's_order": {"agree": 3, "disagree": 0}, "mean_difference": 0.166, "mean_absolute_difference_as_percent_of_the_mean_size": 6.3, "mean_absolute_difference_in_changes_between_members_as_percent_of_their_mean_size": 29.3}, "one-shot HSE06 against r²SCAN+rVV10": {"on_each_member's_sign": {"agree": 3, "disagree": 0}, "on_each_pair's_order": {"agree": 3, "disagree": 0}, "mean_difference": 0.158, "mean_absolute_difference_as_percent_of_the_mean_size": 6.0, "mean_absolute_difference_in_changes_between_members_as_percent_of_their_mean_size": 25.2}}}, {"quantity": "the segregation energy from the middle to the second layer, in eV for each atom of the first-named dopant", "methods_and_checks": ["Single points, in VASP unless another code is named, on r²SCAN+rVV10 structures that the learned potential PET-MAD searched, at 0 K with static nuclei. One-shot HSE06 is HSE06's energy and levels on r²SCAN+rVV10's orbitals, without self-consistency. Each member is in the lowest form that was found to keep its phase and its dopants' depth, and their sites in those needn't be alike. r²SCAN+rVV10's segregation energies, against 4 estimated from annealed surfaces (Y in ZrO2 and Al2O3, Ca in MgO and Mg in Al2O3): 143% off on average (our mark is 50%), and 3 are too large in size; 4 of 4 have the right sign. This missed our marks. Their trends across dopants, and the solution energies, are unchecked. A search with twice the effort, from another seed, found a lower form, by over 0.05 eV a cell, in 3 of 35 of the dopants' depths that keep their phase. The largest gain was 1.05 eV a cell, or 70% of their mean solution energy."], "members": [{"member": "HfO2", "note": "Its record lists doubts. With the dopants in the second layer, the H has ended at the top face, so the values there include its own segregation.", "r²SCAN+rVV10": -0.447, "r²SCAN": -0.363, "PBEsol": -0.428, "LDA": -0.507, "one-shot HSE06": -0.263}, {"member": "ZrO2", "note": "Its record lists doubts.", "r²SCAN+rVV10": -0.282, "r²SCAN": -0.297, "PBEsol": -0.236, "LDA": -0.197, "one-shot HSE06": -0.323}, {"member": "Hf0.5Zr0.5O2", "note": "Its record lists doubts. With the dopants in the second layer, the H has ended at the top face, so the values there include its own segregation.", "r²SCAN+rVV10": -0.305, "r²SCAN": -0.232, "PBEsol": -0.318, "LDA": -0.403, "one-shot HSE06": -0.178}], "agreement": {"margin": 0.03, "all methods": {"on_each_member's_sign": {"agree": 3, "disagree": 0}, "on_each_pair's_order": {"agree": 1, "disagree": 2}}, "r²SCAN against r²SCAN+rVV10": {"on_each_member's_sign": {"agree": 3, "disagree": 0}, "on_each_pair's_order": {"agree": 2, "disagree": 0, "too_close_to_tell": 1}, "mean_difference": 0.0473, "mean_absolute_difference_as_percent_of_the_mean_size": 16.6, "mean_absolute_difference_in_changes_between_members_as_percent_of_their_mean_size": 60.0}, "PBEsol against r²SCAN+rVV10": {"on_each_member's_sign": {"agree": 3, "disagree": 0}, "on_each_pair's_order": {"agree": 2, "disagree": 0, "too_close_to_tell": 1}, "mean_difference": 0.0173, "mean_absolute_difference_as_percent_of_the_mean_size": 7.5, "mean_absolute_difference_in_changes_between_members_as_percent_of_their_mean_size": 35.8}, "LDA against r²SCAN+rVV10": {"on_each_member's_sign": {"agree": 3, "disagree": 0}, "on_each_pair's_order": {"agree": 2, "disagree": 0, "too_close_to_tell": 1}, "mean_difference": -0.0243, "mean_absolute_difference_as_percent_of_the_mean_size": 23.5, "mean_absolute_difference_in_changes_between_members_as_percent_of_their_mean_size": 110.9}, "one-shot HSE06 against r²SCAN+rVV10": {"on_each_member's_sign": {"agree": 3, "disagree": 0}, "on_each_pair's_order": {"agree": 1, "disagree": 1, "too_close_to_tell": 1}, "mean_difference": 0.09, "mean_absolute_difference_as_percent_of_the_mean_size": 34.0, "mean_absolute_difference_in_changes_between_members_as_percent_of_their_mean_size": 136.4}}}, {"quantity": "the segregation energy from the second to the top layer, in eV for each atom of the first-named dopant", "methods_and_checks": ["Single points, in VASP unless another code is named, on r²SCAN+rVV10 structures that the learned potential PET-MAD searched, at 0 K with static nuclei. One-shot HSE06 is HSE06's energy and levels on r²SCAN+rVV10's orbitals, without self-consistency. Each member is in the lowest form that was found to keep its phase and its dopants' depth, and their sites in those needn't be alike. r²SCAN+rVV10's segregation energies, against 4 estimated from annealed surfaces (Y in ZrO2 and Al2O3, Ca in MgO and Mg in Al2O3): 143% off on average (our mark is 50%), and 3 are too large in size; 4 of 4 have the right sign. This missed our marks. Their trends across dopants, and the solution energies, are unchecked. A search with twice the effort, from another seed, found a lower form, by over 0.05 eV a cell, in 3 of 35 of the dopants' depths that keep their phase. The largest gain was 1.05 eV a cell, or 70% of their mean solution energy."], "members": [{"member": "HfO2", "note": "Its record lists doubts. With the dopants in the second layer, the H has ended at the top face, so the values there include its own segregation.", "r²SCAN+rVV10": -2.468, "r²SCAN": -2.448, "PBEsol": -2.14, "LDA": -2.166, "one-shot HSE06": -2.435}, {"member": "ZrO2", "note": "Its record lists doubts.", "r²SCAN+rVV10": -2.172, "r²SCAN": -2.075, "PBEsol": -1.962, "LDA": -2.15, "one-shot HSE06": -2.029}, {"member": "Hf0.5Zr0.5O2", "note": "Its record lists doubts. With the dopants in the second layer, the H has ended at the top face, so the values there include its own segregation.", "r²SCAN+rVV10": -2.252, "r²SCAN": -2.223, "PBEsol": -1.967, "LDA": -2.005, "one-shot HSE06": -2.226}], "agreement": {"margin": 0.03, "all methods": {"on_each_member's_sign": {"agree": 3, "disagree": 0}, "on_each_pair's_order": {"agree": 1, "disagree": 1, "too_close_to_tell": 1}}, "r²SCAN against r²SCAN+rVV10": {"on_each_member's_sign": {"agree": 3, "disagree": 0}, "on_each_pair's_order": {"agree": 3, "disagree": 0}, "mean_difference": 0.0487, "mean_absolute_difference_as_percent_of_the_mean_size": 2.1, "mean_absolute_difference_in_changes_between_members_as_percent_of_their_mean_size": 26.0}, "PBEsol against r²SCAN+rVV10": {"on_each_member's_sign": {"agree": 3, "disagree": 0}, "on_each_pair's_order": {"agree": 2, "disagree": 0, "too_close_to_tell": 1}, "mean_difference": 0.274, "mean_absolute_difference_as_percent_of_the_mean_size": 11.9, "mean_absolute_difference_in_changes_between_members_as_percent_of_their_mean_size": 39.9}, "LDA against r²SCAN+rVV10": {"on_each_member's_sign": {"agree": 3, "disagree": 0}, "on_each_pair's_order": {"agree": 1, "disagree": 1, "too_close_to_tell": 1}, "mean_difference": 0.19, "mean_absolute_difference_as_percent_of_the_mean_size": 8.3, "mean_absolute_difference_in_changes_between_members_as_percent_of_their_mean_size": 94.6}, "one-shot HSE06 against r²SCAN+rVV10": {"on_each_member's_sign": {"agree": 3, "disagree": 0}, "on_each_pair's_order": {"agree": 3, "disagree": 0}, "mean_difference": 0.0673, "mean_absolute_difference_as_percent_of_the_mean_size": 2.9, "mean_absolute_difference_in_changes_between_members_as_percent_of_their_mean_size": 39.5}}}, {"quantity": "the solution energy in the middle, against the dopants' and the host's own compounds and free H2O at 0 K, in eV for each atom of the first-named dopant", "methods_and_checks": ["Single points, in VASP unless another code is named, on r²SCAN+rVV10 structures that the learned potential PET-MAD searched, at 0 K with static nuclei. One-shot HSE06 is HSE06's energy and levels on r²SCAN+rVV10's orbitals, without self-consistency. Each member is in the lowest form that was found to keep its phase and its dopants' depth, and their sites in those needn't be alike. r²SCAN+rVV10's segregation energies, against 4 estimated from annealed surfaces (Y in ZrO2 and Al2O3, Ca in MgO and Mg in Al2O3): 143% off on average (our mark is 50%), and 3 are too large in size; 4 of 4 have the right sign. This missed our marks. Their trends across dopants, and the solution energies, are unchecked. A search with twice the effort, from another seed, found a lower form, by over 0.05 eV a cell, in 3 of 35 of the dopants' depths that keep their phase. The largest gain was 1.05 eV a cell, or 70% of their mean solution energy."], "members": [{"member": "HfO2", "note": "Its record lists doubts. With the dopants in the second layer, the H has ended at the top face, so the values there include its own segregation.", "r²SCAN+rVV10": 0.67, "r²SCAN": 0.698, "PBEsol": 0.559, "LDA": 0.297, "one-shot HSE06": 0.682}, {"member": "ZrO2", "note": "Its record lists doubts.", "r²SCAN+rVV10": 0.547, "r²SCAN": 0.58, "PBEsol": 0.428, "LDA": 0.215, "one-shot HSE06": 0.567}, {"member": "Hf0.5Zr0.5O2", "note": "Its record lists doubts. With the dopants in the second layer, the H has ended at the top face, so the values there include its own segregation.", "r²SCAN+rVV10": 0.511, "r²SCAN": 0.54, "PBEsol": 0.418, "LDA": 0.185, "one-shot HSE06": 0.54}], "agreement": {"margin": 0.03, "all methods": {"on_each_member's_sign": {"agree": 3, "disagree": 0}, "on_each_pair's_order": {"agree": 2, "disagree": 0, "too_close_to_tell": 1}}, "r²SCAN against r²SCAN+rVV10": {"on_each_member's_sign": {"agree": 3, "disagree": 0}, "on_each_pair's_order": {"agree": 3, "disagree": 0}, "mean_difference": 0.03, "mean_absolute_difference_as_percent_of_the_mean_size": 5.2, "mean_absolute_difference_in_changes_between_members_as_percent_of_their_mean_size": 3.1}, "PBEsol against r²SCAN+rVV10": {"on_each_member's_sign": {"agree": 3, "disagree": 0}, "on_each_pair's_order": {"agree": 2, "disagree": 0, "too_close_to_tell": 1}, "mean_difference": -0.108, "mean_absolute_difference_as_percent_of_the_mean_size": 18.7, "mean_absolute_difference_in_changes_between_members_as_percent_of_their_mean_size": 16.4}, "LDA against r²SCAN+rVV10": {"on_each_member's_sign": {"agree": 3, "disagree": 0}, "on_each_pair's_order": {"agree": 2, "disagree": 0, "too_close_to_tell": 1}, "mean_difference": -0.344, "mean_absolute_difference_as_percent_of_the_mean_size": 59.7, "mean_absolute_difference_in_changes_between_members_as_percent_of_their_mean_size": 29.6}, "one-shot HSE06 against r²SCAN+rVV10": {"on_each_member's_sign": {"agree": 3, "disagree": 0}, "on_each_pair's_order": {"agree": 2, "disagree": 0, "too_close_to_tell": 1}, "mean_difference": 0.0203, "mean_absolute_difference_as_percent_of_the_mean_size": 3.5, "mean_absolute_difference_in_changes_between_members_as_percent_of_their_mean_size": 10.7}}}, {"quantity": "the solution energy in the top layer, against the dopants' and the host's own compounds and free H2O at 0 K, in eV for each atom of the first-named dopant", "methods_and_checks": ["Single points, in VASP unless another code is named, on r²SCAN+rVV10 structures that the learned potential PET-MAD searched, at 0 K with static nuclei. One-shot HSE06 is HSE06's energy and levels on r²SCAN+rVV10's orbitals, without self-consistency. Each member is in the lowest form that was found to keep its phase and its dopants' depth, and their sites in those needn't be alike. r²SCAN+rVV10's segregation energies, against 4 estimated from annealed surfaces (Y in ZrO2 and Al2O3, Ca in MgO and Mg in Al2O3): 143% off on average (our mark is 50%), and 3 are too large in size; 4 of 4 have the right sign. This missed our marks. Their trends across dopants, and the solution energies, are unchecked. A search with twice the effort, from another seed, found a lower form, by over 0.05 eV a cell, in 3 of 35 of the dopants' depths that keep their phase. The largest gain was 1.05 eV a cell, or 70% of their mean solution energy."], "members": [{"member": "HfO2", "note": "Its record lists doubts. With the dopants in the second layer, the H has ended at the top face, so the values there include its own segregation.", "r²SCAN+rVV10": -2.245, "r²SCAN": -2.113, "PBEsol": -2.009, "LDA": -2.376, "one-shot HSE06": -2.015}, {"member": "ZrO2", "note": "Its record lists doubts.", "r²SCAN+rVV10": -1.907, "r²SCAN": -1.793, "PBEsol": -1.77, "LDA": -2.132, "one-shot HSE06": -1.785}, {"member": "Hf0.5Zr0.5O2", "note": "Its record lists doubts. With the dopants in the second layer, the H has ended at the top face, so the values there include its own segregation.", "r²SCAN+rVV10": -2.046, "r²SCAN": -1.915, "PBEsol": -1.867, "LDA": -2.223, "one-shot HSE06": -1.864}], "agreement": {"margin": 0.03, "all methods": {"on_each_member's_sign": {"agree": 3, "disagree": 0}, "on_each_pair's_order": {"agree": 3, "disagree": 0}}, "r²SCAN against r²SCAN+rVV10": {"on_each_member's_sign": {"agree": 3, "disagree": 0}, "on_each_pair's_order": {"agree": 3, "disagree": 0}, "mean_difference": 0.126, "mean_absolute_difference_as_percent_of_the_mean_size": 6.1, "mean_absolute_difference_in_changes_between_members_as_percent_of_their_mean_size": 5.3}, "PBEsol against r²SCAN+rVV10": {"on_each_member's_sign": {"agree": 3, "disagree": 0}, "on_each_pair's_order": {"agree": 3, "disagree": 0}, "mean_difference": 0.184, "mean_absolute_difference_as_percent_of_the_mean_size": 8.9, "mean_absolute_difference_in_changes_between_members_as_percent_of_their_mean_size": 29.3}, "LDA against r²SCAN+rVV10": {"on_each_member's_sign": {"agree": 3, "disagree": 0}, "on_each_pair's_order": {"agree": 3, "disagree": 0}, "mean_difference": -0.178, "mean_absolute_difference_as_percent_of_the_mean_size": 8.6, "mean_absolute_difference_in_changes_between_members_as_percent_of_their_mean_size": 27.8}, "one-shot HSE06 against r²SCAN+rVV10": {"on_each_member's_sign": {"agree": 3, "disagree": 0}, "on_each_pair's_order": {"agree": 3, "disagree": 0}, "mean_difference": 0.178, "mean_absolute_difference_as_percent_of_the_mean_size": 8.6, "mean_absolute_difference_in_changes_between_members_as_percent_of_their_mean_size": 32.0}}}, {"quantity": "the change in the top's vacuum level over the bottom's, with the dopants in the top layer, in eV", "methods_and_checks": ["Single points, in VASP unless another code is named, on r²SCAN+rVV10 structures that the learned potential PET-MAD searched, at 0 K with static nuclei. One-shot HSE06 is HSE06's energy and levels on r²SCAN+rVV10's orbitals, without self-consistency. Each member is in the lowest form that was found to keep its phase and its dopants' depth, and their sites in those needn't be alike. It hasn't been checked against measurements. A search with twice the effort, from another seed, found a lower form, by over 0.05 eV a cell, in 3 of 35 of the dopants' depths that keep their phase. The largest gain was 1.05 eV a cell, or 70% of their mean solution energy. A doped film often has several nearly tied forms, and which is lowest can change the vacuum's step by 1 eV, or as much as its whole size."], "members": [{"member": "HfO2", "note": "Its record lists doubts. With the dopants in the second layer, the H has ended at the top face, so the values there include its own segregation.", "r²SCAN+rVV10": -1.12, "r²SCAN": -1.12, "PBEsol": -1.08, "LDA": -1.09}, {"member": "ZrO2", "note": "Its record lists doubts.", "r²SCAN+rVV10": -0.9, "r²SCAN": -0.9, "PBEsol": -0.86, "LDA": -0.87}, {"member": "Hf0.5Zr0.5O2", "note": "Its record lists doubts. With the dopants in the second layer, the H has ended at the top face, so the values there include its own segregation.", "r²SCAN+rVV10": -1.0, "r²SCAN": -1.0, "PBEsol": -0.96, "LDA": -0.97}], "agreement": {"margin": 0.05, "all methods": {"on_each_member's_sign": {"agree": 3, "disagree": 0}, "on_each_pair's_order": {"agree": 3, "disagree": 0}}, "r²SCAN against r²SCAN+rVV10": {"on_each_member's_sign": {"agree": 3, "disagree": 0}, "on_each_pair's_order": {"agree": 3, "disagree": 0}, "mean_difference": 0.0, "mean_absolute_difference_as_percent_of_the_mean_size": 0.0, "mean_absolute_difference_in_changes_between_members_as_percent_of_their_mean_size": 0.0}, "PBEsol against r²SCAN+rVV10": {"on_each_member's_sign": {"agree": 3, "disagree": 0}, "on_each_pair's_order": {"agree": 3, "disagree": 0}, "mean_difference": 0.04, "mean_absolute_difference_as_percent_of_the_mean_size": 4.0, "mean_absolute_difference_in_changes_between_members_as_percent_of_their_mean_size": 0.0}, "LDA against r²SCAN+rVV10": {"on_each_member's_sign": {"agree": 3, "disagree": 0}, "on_each_pair's_order": {"agree": 3, "disagree": 0}, "mean_difference": 0.03, "mean_absolute_difference_as_percent_of_the_mean_size": 3.0, "mean_absolute_difference_in_changes_between_members_as_percent_of_their_mean_size": 0.0}}}]}